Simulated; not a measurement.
{"formula": "Pd2Zn", "space_group": "P-3m1", "property": "relaxed structure and formation energy", "method": {"name": "r²SCAN", "program": "dft", "known_error": "On alloys and other crystals with few anions or none in our tests, it missed measured formation enthalpies by 0.05 eV per atom and volumes by 1.5% on average. Its competing phases and elements may have used any of our builds. Put on one zero, their energies agreed within 0.13 meV per atom in nine of ten, but about one magnetic run in fifty ended in another state."}, "notes": ["A learned potential took the relaxation's first steps, and DFT finished it. No distortion of lower symmetry was looked for, except any that an order of spins or orbitals brings, so the crystal may be unstable against one.", "The hull is built from a list of measured and predicted phases of these elements, in the same method. Most of those were relaxed by a learned potential and then loosely by DFT, which in a few left the potential's cell as it was.", "In our tests the cohesive energies of 22 transition metals missed by 0.4 eV per atom on average, and a compound carries its elements' errors in proportion.", "The states at the Fermi level are averaged over about 0.1 eV.", "A label such as Pd1 counts that element's sites, in the structure's order.", "The formation energy is relative to fcc Pd (ferromagnetic in r²SCAN, unlike the real metal; the moments lower that metal by about 10 meV per Pd atom) and hcp Zn."], "structure": {"cell": {"a": 4.325, "c": 5.321}, "sites": [["Pd", "1a", 0, 0, 0], ["Pd", "1b", 0, 0, 0.5], ["Pd", "2d", "1/3", "2/3", 0.2035], ["Zn", "2d", "1/3", "2/3", 0.7009]], "relaxed_in": "r²SCAN", "before_relaxation": {"source": "a calculated one from the Alexandria database", "space_group": "P-3m1", "cell": {"a": 4.379, "c": 5.37}, "sites": [["Pd", "1a", 0, 0, 0], ["Pd", "1b", 0, 0, 0.5], ["Pd", "2d", "1/3", "2/3", 0.2051], ["Zn", "2d", "1/3", "2/3", 0.7039]]}}, "values": {"formation_energy_eV_per_atom": -0.45, "energy_above_hull_meV_per_atom": 30, "cohesive_energy_eV_per_atom": 3.67, "band_gap_eV": 0.0, "states_at_fermi_level_per_eV_per_atom": 0.25, "unenhanced_sommerfeld_coefficient_mJ_per_K2_per_mol_of_atoms": 0.6, "density_g_per_cm3": 10.72, "volume_Å3_per_atom": 14.37, "magnetic_order": "none", "dimensions_of_bonding": 3, "is_polar": false, "nearest_neighbours_Å": {"Pd–Zn": 2.55, "Pd–Pd": 2.66}, "neighbours": {"Pd1": "8 Pd (2 at 2.66 and 6 at 2.72 Å) and 6 Zn at 2.96 Å", "Pd2": "8 Pd (2 at 2.66 and 6 at 2.95 Å) and 6 Zn at 2.72 Å", "Pd3": "5 Zn (3 at 2.55, 1 at 2.65 and 1 at 2.67 Å) and 6 Pd (3 at 2.72 and 3 at 2.95 Å)", "Zn": "11 Pd at 2.55 to 2.96 Å"}, "shortest_distances_of_other_pairs_Å": {"Zn–Zn": 3.29}, "lowest_mixture_of_other_formulas": [{"formula": "Pd5Zn3", "space_group": "Pbam", "share_of_atoms": 0.8, "formation_energy_eV_per_atom": -0.512, "structure_is_by_analogy": true}, {"formula": "Pd5Zn", "space_group": "Cmmm", "share_of_atoms": 0.2, "formation_energy_eV_per_atom": -0.24, "structure_is_from": "OQMD"}], "energy_above_that_mixture_meV_per_atom": 7}, "notes_on_the_results": {"notes": ["The crystal lies 30 meV per atom above another structure of this formula, one from the Materials Project in space group Pnma. That structure has a formation energy of −0.480 eV per atom and 14.3 Å³ per atom, and is listed with 12 atoms in its primitive cell. On its own mesh of k-points, that structure's gap is zero in r²SCAN. The Materials Project or the COD lists a sample in that space group.", "No lower state came from starting with parallel spins.", "Its electrons could fill whole bands, but these overlap the next by at least 1.26 eV."]}, "run_times": {"relaxation_and_ground_state": ["The learned potential PET-MAD, first guess at the structure, which DFT may not use (6 atoms): 9 s on 4 vCPUs (AMD EPYC).", "r²SCAN single point, 5 runs (6 atoms): from 6 s (448 k-points, light settings) to 12 s (1,152 k-points) on 4 vCPUs (Intel Xeon), summing to 47 s.", "r²SCAN relaxation (6 atoms, 525 k-points, 5 steps): 12 s on 4 vCPUs (Intel Xeon).", "r²SCAN relaxation (6 atoms, 1,152 k-points, 4 steps): 4 s on 16 vCPUs (AMD EPYC).", "r²SCAN single point with band energies (6 atoms, 486 k-points, bands at 250 k-points): 21 s on 4 vCPUs (Intel Xeon).", "Together these used 7.0 vCPU-minutes."]}}